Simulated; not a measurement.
{"formula": "ScFe4As12", "space_group": "Im-3", "property": "electric field gradients and quadrupole couplings", "method": {"name": "r²SCAN", "program": "dft", "known_error": "In our tests on 74 crystals, none a known magnet or with a U, 83 quadrupole couplings lay typically 10% from the measured ones, but small ones can be far off, and in four salts with nearly degenerate d orbitals Fe's Mössbauer splittings were mostly 1.6 to 3 times too large."}, "notes": ["The gradients are for atoms at rest. Vzz is the tensor's principal value of largest size. A coupling is the size of eQVzz/h, for the isotope's tabulated quadrupole moment Q (Stone, IAEA, INDC(NDS)-0833, 2021).", "The gradients are those of the magnetic state, whose order, uneven filling of the orbitals or slight distortion can give a site a gradient or an asymmetry that the structure's symmetry forbids. Where it makes a site's atoms differ, the largest is given. An NQR line leaves out the hyperfine field of that order, which would split it.", "The remaining notes are on the crystal's structure and ground state.", "r²SCAN puts the magnetic metals Cr, Fe and Co too low in energy beside many of their compounds, so one that has been made can seem unstable, most of all where that element is among its competing phases.", "r²SCAN can give a metal moments that are too large, or that the real one lacks, and can choose the wrong order."], "caution": "Some of these results are doubtful; see the notes after them.", "values": {"sites": {"Sc": {"Vzz_1e21_V_per_m2": 0.0}, "Fe": {"Vzz_1e21_V_per_m2": 5.71, "asymmetry": 0.0}, "As": {"Vzz_1e21_V_per_m2": -15.3, "asymmetry": 0.47, "Vzz_axis": "along ⟨100⟩", "isotope": "75As", "quadrupole_coupling_size_MHz": 115, "highest_NQR_line_MHz": 59.7}}}, "structure": {"cell": {"a": 8.265}, "sites": [["Sc", "2a", 0, 0, 0], ["Fe", "8c", 0.25, 0.25, 0.25], ["As", "24g", 0, 0.1524, 0.34]], "relaxed_in": "r²SCAN", "starting_structure": "a calculated one from the Alexandria database"}, "ground_state": {"method": "r²SCAN", "program": "dft", "energy_above_hull_meV_per_atom": 65, "magnetic_order": "antiferromagnetic", "kind_of_order_is_decided_in_this_method": false}, "notes_on_the_results": {"notes": ["By Löwdin's projections, As's p orbital along the axis of Vzz holds 1.27 electrons, and the two across it 1.08 each on average. These counts move charge from anions to cations, so they compare only between sites with like neighbours, and to about 0.03 electron. In our tests an imbalance of under 0.2 electron followed the gradient poorly.", "At Fe, a coarser mesh of k-points may change the gradient by up to a quarter, or by 0.04 × 10²¹ V/m² where it is small.", "The remaining notes are on the crystal's structure and ground state.", "The magnetic order is undecided, since the lowest states are too close to rank with confidence."]}, "run_times": {"this_property": ["r²SCAN single point with electric field gradients, 2 runs (34 atoms, spin-polarised): 63 s (5×5×5 k-mesh) and 1.7 min (250 k-points) on 16 vCPUs (Intel Xeon).", "r²SCAN single point (34 atoms, 6×6×6 k-mesh, spin-polarised): 1.8 min on 16 vCPUs (AMD EPYC).", "Together these used 73 vCPU-minutes."]}}